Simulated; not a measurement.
{"subject": "A step of wet etching: the Si–N bond of Si(NH₂)₂F–NHSiH₃, attacked in water by HF₂⁻, with no further water molecules", "context": "The cluster is a free molecule that stands for one site of silicon nitride, with no lattice to hold it. The etchant is met in buffered and dilute HF. Clusters and etchants are crossed systematically, so this needn't be a workable etch, and one step's rate isn't a film's etch rate.", "cluster_smiles": "N[Si:1](N)(F)[NH:2][SiH3]", "etchant_smiles": "[F-:3].F", "numbered_atoms": "1 is the centre, 2 leaves it, and 3 or an atom like it attacks. Protons on N, O, S and halogens are free to move, so the names are of the starting forms.", "total_charge": -1, "method": {"search": "A learned potential (OrbMol-v2), with a correction for the solvent that we fitted to DFT, searched at random for the complexes, intermediates and saddles, with protons passing directly or by way of the other molecules. It kept only paths on which the named etchant breaks the named bond, though a water may bind the centre too, and which leave the cluster's other bonds whole. So an attack by another of the molecules, on another bond or on a capping group may be faster. Most of that search ran on a quicker network that we taught to copy the potential, which then refined the lowest. All structures are closed shells, so no path by way of radicals, or of the solid's own electrons and holes, was searched.", "structures_and_vibrations": "B3LYP-D4 in PySCF, in a C-PCM continuum of water with SMD's radii (but at least 2 Å for metals), then converged the lowest candidates, followed each saddle downhill to both its ends by relaxations in short steps, and gave the vibrations, by differences of its forces. Its basis is def2-SVP on H to F, and def2-TZVP on heavier atoms without the main groups' f functions, with diffuse functions on N, chalcogens and halogens. Every structure, vibration and energy here is from DFT or beyond. ", "energies": "Final energies are single points by PySCF, in the def2-TZVPD basis with density fitting, in SMD's continuum of water at 25 °C, with SMD18's radii for Br and I and at least 2 Å for each metal. Elements past Kr have def2's scalar-relativistic core potentials, and there is no other relativity, no spin–orbit coupling and no counterpoise correction. The second continuum is C-PCM, with 1.2 times the van der Waals radii (1.32 Å for H, and at least 2.4 Å for metals) and no surface tensions. The values in a vacuum are on the same structures. There most ions with two or more negative charges don't bind their last electrons, which only the basis holds in. CCSD(T) is a composite estimate of its basis limit in a vacuum, with ωB97M-V's solvation energy added: Hartree–Fock in quadruple zeta, MP2's correlation extrapolated from triple and quadruple zeta (both by PySCF), and Psi4's DLPNO-CCSD(T) less its local MP2 in triple zeta, with its normal cut-offs, but for a tight one on pairs and looser ones on triples. The bases are jun-cc-pV(n+d)Z for H, B to F and Al to Cl, cc-pwCVnZ for the d block, and aug-cc-pwCVnZ less its highest diffuse shell for the heavier p block, with core potentials from Cu on. The d block's outer cores and the heavier p block's d shells are correlated, and other cores are frozen. On 14 small reactions of ours, the local approximation was 0.014 eV (0.6% of their mean size) from canonical CCSD(T) on average, and at most 0.04 eV (3%), and bound every complex a little too weakly.", "charges_and_bond_orders": "Charges, Wiberg's bond orders (both in intrinsic atomic orbitals) and frontier levels are ωB97M-V's in SMD. Atoms are numbered by their lines in that point's own structure, and angles are in degrees.", "free_energies": "A free energy adds to each method's energy the zero-point and thermal terms of a rigid rotor and harmonic oscillator, with Grimme's free-rotor entropy for soft modes, at 1 mol/L. Each state is the lowest arrangement that was found for it, with no symmetry number or entropy of conformers, so values are for one bond. Changes of conformer and of hydrogen bonds, the moves of protons away from an intermediate's centre or within the reactants' and products' complexes, and a metal's uptake of water are all taken to be fast.", "barriers_and_rates": "The barrier is the largest rise in free energy along the path, from the separate reactants, their complex, or any intermediate that is reached before that rise's top. B3LYP-D4, with estimated thermal terms, judges which minima off the path are so reached. But where such a minimum seemed deep enough to raise the barrier, and its way in lay within about 30 kJ/mol of that top, ωB97M-V at 25 °C settles it for all methods. Every method's barrier is along the path that is lowest by ωB97M-V, which needn't be its own lowest. Rates are Eyring's, with no tunnelling or recrossing. The continuum is that of pure water at 25 °C at every temperature, which is a rough stand-in for a hot or concentrated bath, and its own entropy is counted in the energy. Bringing molecules together costs a gas's entropy here, so a barrier from the separate reactants probably grows too fast with temperature, by roughly 15 kJ/mol in 100 K, and these rates give no reliable activation energy."}, "known_errors": "These calculations missed their check against measurements, in every method. On 31 measured rates of molecules in water, ωB97M-V's barriers are 13 kJ/mol (17%) off on average, which is over a hundredfold in rate. It orders 49 of 53 clearly different pairs of molecules' rates rightly, but its differences are about as far off as the measured ones are large. Against 19 etch rates of Si, Ge and their compounds, each taken as one site's barrier, it's 27 kJ/mol (30%) off, and orders only 16 of 21 clear pairs rightly, so it doesn't predict selectivities. Its 22 activation energies are 30 kJ/mol (51%) too low on average. No molecule tested an oxidation, fluoride's attack on Si, or any bond of Si or Ge but Si–O, and nothing tested HfO₂, ZrO₂, a low-k film or any III–V compound but AlN. For Si–N bonds, ωB97M-V's barriers are 38 kJ/mol (40%) too low on average against six etch rates of silicon nitride, and they wrongly make it faster than silica in dilute HF. The continuum alone hydrates a small ion too weakly, so with few waters the separate reactants lie too high, by tens of kJ/mol where there are none, and the levels above them are too low. The barrier can still be much higher, with so little water to carry a proton or hydrate the group that leaves. In our own tests, three new searches in place of the one, with an earlier and less thorough way of following them up, moved 102 barriers by 4 kJ/mol (6%) on average, 13 of them by over 10, and by at most 26. Converging and vibrating the structures again in a triple-zeta basis on every atom moved 21 smaller cases' barriers by 1.2 kJ/mol (1.4%) on average, and by at most 4. The forces leave out the grid's response. Adding it, on a finer grid, moved 34 structures' free energies by 0.3 kJ/mol on average (0.4% of a typical barrier), and by at most 3.", "separate_reactants": {"about": "The zero of every level is the cluster alone at 1 mol/L, and the etchant together with its waters at 1 mol/L, each in the continuum.", "cluster": {"centre": "Si2", "centre's_charge": 1.85, "centre's_neighbours": [{"atoms": "Si2–N5", "group": "NH(Si), which leaves", "length_ang": 1.715, "bond_order": 0.76, "charge": -1.21, "hydrogen_bonds_accepted": 0}, {"atoms": "Si2–N1", "group": "NH₂", "length_ang": 1.704, "bond_order": 0.82, "charge": -1.06, "hydrogen_bonds_accepted": 0, "angle_from_the_leaving_atom": 121}, {"atoms": "Si2–N3", "group": "NH₂", "length_ang": 1.691, "bond_order": 0.86, "charge": -1.05, "hydrogen_bonds_accepted": 0, "angle_from_the_leaving_atom": 106}, {"atoms": "Si2–F4", "group": "F", "length_ang": 1.635, "bond_order": 0.59, "charge": -0.6, "hydrogen_bonds_accepted": 0, "angle_from_the_leaving_atom": 104}], "highest_filled_eV": -9.524, "lowest_empty_eV": 0.815}, "etchant_with_its_waters": {"molecules": "HF₂⁻", "highest_filled_eV": -11.583}}, "mechanism": "associative: the centre takes a new group, and the bond breaks afterwards", "lowest_path_found": [{"point": "the reactants' complex", "molecules": "Si₂H₈N₃F + HF₂⁻", "free_energy_at_25_C_kJ_per_mol": {"ωB97M-V": 12.6, "PBE0-D3(BJ)": 12.4, "r²SCAN-D4": 8.9, "LC-ωPBE-D3(BJ)": 17.6, "CCSD(T)": 13.8, "ωB97M-V in C-PCM": 13.6}, "energy_without_thermal_terms_by_ωB97M-V_kJ_per_mol": -22.9, "centre": "Si2", "centre's_charge": 1.84, "centre's_neighbours": [{"atoms": "Si2–N5", "group": "NH(Si), which leaves", "length_ang": 1.709, "bond_order": 0.78, "charge": -1.22, "hydrogen_bonds_accepted": 0}, {"atoms": "Si2–N1", "group": "NH₂", "length_ang": 1.692, "bond_order": 0.86, "charge": -1.07, "hydrogen_bonds_accepted": 0, "angle_from_the_leaving_atom": 109}, {"atoms": "Si2–N3", "group": "NH₂", "length_ang": 1.702, "bond_order": 0.82, "charge": -1.06, "hydrogen_bonds_accepted": 0, "angle_from_the_leaving_atom": 114}, {"atoms": "Si2–F4", "group": "F", "length_ang": 1.644, "bond_order": 0.57, "charge": -0.61, "hydrogen_bonds_accepted": 0, "angle_from_the_leaving_atom": 108}]}, {"point": "saddle 1", "what": "Between the two ends of its descents, Si2–F8 forms.", "unstable_mode_per_cm": "105i", "that_mode_mostly_changes": ["Si2–F8"], "free_energy_at_25_C_kJ_per_mol": {"ωB97M-V": 29.5, "PBE0-D3(BJ)": 38.8, "r²SCAN-D4": 28.2, "LC-ωPBE-D3(BJ)": 41.2, "CCSD(T)": 32.6, "ωB97M-V in C-PCM": 31.4}, "energy_without_thermal_terms_by_ωB97M-V_kJ_per_mol": -14.2, "centre": "Si2", "centre's_charge": 1.84, "centre's_neighbours": [{"atoms": "Si2–N5", "group": "NH(Si), which leaves", "length_ang": 1.722, "bond_order": 0.75, "charge": -1.2, "hydrogen_bonds_accepted": 0}, {"atoms": "Si2–N1", "group": "NH₂", "length_ang": 1.72, "bond_order": 0.79, "charge": -1.06, "hydrogen_bonds_accepted": 0, "angle_from_the_leaving_atom": 119}, {"atoms": "Si2–N3", "group": "NH₂", "length_ang": 1.718, "bond_order": 0.8, "charge": -1.06, "hydrogen_bonds_accepted": 0, "angle_from_the_leaving_atom": 115}, {"atoms": "Si2–F4", "group": "F", "length_ang": 1.653, "bond_order": 0.56, "charge": -0.62, "hydrogen_bonds_accepted": 0, "angle_from_the_leaving_atom": 100}, {"atoms": "Si2–F8", "group": "F", "length_ang": 2.472, "bond_order": 0.11, "charge": -0.64, "hydrogen_bonds_accepted": 1, "angle_from_the_leaving_atom": 78}]}, {"point": "intermediate 1", "what": "an adduct", "molecules": "Si₂H₈N₃F₂⁻ + HF", "free_energy_at_25_C_kJ_per_mol": {"ωB97M-V": 5.9, "PBE0-D3(BJ)": 12.6, "r²SCAN-D4": 0.9, "LC-ωPBE-D3(BJ)": 13.9, "CCSD(T)": 5.3, "ωB97M-V in C-PCM": 6.7}, "energy_without_thermal_terms_by_ωB97M-V_kJ_per_mol": -44.9, "centre": "Si2", "centre's_charge": 1.83, "centre's_neighbours": [{"atoms": "Si2–N5", "group": "NH(Si), which leaves", "length_ang": 1.815, "bond_order": 0.59, "charge": -1.11, "hydrogen_bonds_accepted": 1}, {"atoms": "Si2–N1", "group": "NH₂", "length_ang": 1.73, "bond_order": 0.79, "charge": -1.05, "hydrogen_bonds_accepted": 0, "angle_from_the_leaving_atom": 118}, {"atoms": "Si2–N3", "group": "NH₂", "length_ang": 1.73, "bond_order": 0.79, "charge": -1.05, "hydrogen_bonds_accepted": 0, "angle_from_the_leaving_atom": 116}, {"atoms": "Si2–F4", "group": "F", "length_ang": 1.752, "bond_order": 0.43, "charge": -0.67, "hydrogen_bonds_accepted": 0, "angle_from_the_leaving_atom": 88}, {"atoms": "Si2–F8", "group": "F", "length_ang": 1.739, "bond_order": 0.46, "charge": -0.68, "hydrogen_bonds_accepted": 0, "angle_from_the_leaving_atom": 89}]}, {"point": "saddle 2", "what": "Between the two ends of its descents, H13 moves from F8 to N5.", "unstable_mode_per_cm": "434i", "that_mode_mostly_changes": ["N5–H13"], "free_energy_at_25_C_kJ_per_mol": {"ωB97M-V": 34.4, "PBE0-D3(BJ)": 47.0, "r²SCAN-D4": 35.9, "LC-ωPBE-D3(BJ)": 48.1, "CCSD(T)": 32.3, "ωB97M-V in C-PCM": 34.6}, "energy_without_thermal_terms_by_ωB97M-V_kJ_per_mol": -12.5, "centre": "Si2", "centre's_charge": 1.81, "centre's_neighbours": [{"atoms": "Si2–N5", "group": "NH(Si), which leaves", "length_ang": 1.779, "bond_order": 0.65, "charge": -1.2, "hydrogen_bonds_accepted": 1}, {"atoms": "Si2–N1", "group": "NH₂", "length_ang": 1.733, "bond_order": 0.79, "charge": -1.05, "hydrogen_bonds_accepted": 0, "angle_from_the_leaving_atom": 116}, {"atoms": "Si2–N3", "group": "NH₂", "length_ang": 1.731, "bond_order": 0.77, "charge": -1.05, "hydrogen_bonds_accepted": 0, "angle_from_the_leaving_atom": 117}, {"atoms": "Si2–F4", "group": "F", "length_ang": 1.745, "bond_order": 0.45, "charge": -0.68, "hydrogen_bonds_accepted": 0, "angle_from_the_leaving_atom": 93}, {"atoms": "Si2–F7", "group": "F", "length_ang": 1.786, "bond_order": 0.4, "charge": -0.67, "hydrogen_bonds_accepted": 1, "angle_from_the_leaving_atom": 88}], "other_changing_bonds": [{"atoms": "N5–H13", "length_ang": 2.147, "bond_order": 0.04}, {"atoms": "F8–H13", "length_ang": 0.956, "bond_order": 0.67}]}, {"point": "intermediate 2", "what": "an adduct", "molecules": "Si₂H₉N₃F₂ + F⁻", "free_energy_at_25_C_kJ_per_mol": {"ωB97M-V": 14.5, "PBE0-D3(BJ)": 21.4, "r²SCAN-D4": 11.0, "LC-ωPBE-D3(BJ)": 19.4, "CCSD(T)": 15.4, "ωB97M-V in C-PCM": 17.8}, "energy_without_thermal_terms_by_ωB97M-V_kJ_per_mol": -39.1, "centre": "Si2", "centre's_charge": 1.84, "centre's_neighbours": [{"atoms": "Si2–N5", "group": "NH₂(Si), which leaves", "length_ang": 1.865, "bond_order": 0.51, "charge": -1.0, "hydrogen_bonds_accepted": 0}, {"atoms": "Si2–N1", "group": "NH₂", "length_ang": 1.716, "bond_order": 0.82, "charge": -1.04, "hydrogen_bonds_accepted": 0, "angle_from_the_leaving_atom": 116}, {"atoms": "Si2–N3", "group": "NH₂", "length_ang": 1.722, "bond_order": 0.79, "charge": -1.04, "hydrogen_bonds_accepted": 0, "angle_from_the_leaving_atom": 113}, {"atoms": "Si2–F4", "group": "F", "length_ang": 1.726, "bond_order": 0.46, "charge": -0.67, "hydrogen_bonds_accepted": 0, "angle_from_the_leaving_atom": 88}, {"atoms": "Si2–F7", "group": "F", "length_ang": 1.734, "bond_order": 0.46, "charge": -0.68, "hydrogen_bonds_accepted": 0, "angle_from_the_leaving_atom": 88}]}, {"point": "saddle 3", "what": "Between the two ends of its descents, Si2–N5 breaks.", "unstable_mode_per_cm": "90i", "that_mode_mostly_changes": ["Si2–N5"], "free_energy_at_25_C_kJ_per_mol": {"ωB97M-V": 27.2, "PBE0-D3(BJ)": 37.7, "r²SCAN-D4": 26.2, "LC-ωPBE-D3(BJ)": 41.3, "CCSD(T)": 28.4, "ωB97M-V in C-PCM": 31.0}, "energy_without_thermal_terms_by_ωB97M-V_kJ_per_mol": -20.6, "centre": "Si2", "centre's_charge": 1.92, "centre's_neighbours": [{"atoms": "Si2–N5", "group": "NH₂(Si), which leaves", "length_ang": 2.892, "bond_order": 0.08, "charge": -1.04, "hydrogen_bonds_accepted": 0}, {"atoms": "Si2–N1", "group": "NH₂", "length_ang": 1.68, "bond_order": 0.88, "charge": -1.09, "hydrogen_bonds_accepted": 0, "angle_from_the_leaving_atom": 79}, {"atoms": "Si2–N3", "group": "NH₂", "length_ang": 1.696, "bond_order": 0.83, "charge": -1.06, "hydrogen_bonds_accepted": 0, "angle_from_the_leaving_atom": 78}, {"atoms": "Si2–F4", "group": "F", "length_ang": 1.626, "bond_order": 0.59, "charge": -0.59, "hydrogen_bonds_accepted": 0, "angle_from_the_leaving_atom": 77}, {"atoms": "Si2–F7", "group": "F", "length_ang": 1.634, "bond_order": 0.59, "charge": -0.61, "hydrogen_bonds_accepted": 0, "angle_from_the_leaving_atom": 177}]}, {"point": "the products' complex", "molecules": "SiH₄N₂F₃⁻ + SiH₅N", "free_energy_at_25_C_kJ_per_mol": {"ωB97M-V": -50.5, "PBE0-D3(BJ)": -35.5, "r²SCAN-D4": -51.1, "LC-ωPBE-D3(BJ)": -35.6, "CCSD(T)": -54.3, "ωB97M-V in C-PCM": -48.5}, "energy_without_thermal_terms_by_ωB97M-V_kJ_per_mol": -101.4, "centre": "Si2", "centre's_charge": 1.89, "centre's_neighbours": [{"atoms": "Si2–N5", "group": "NH₂(Si), which leaves", "length_ang": 3.882, "bond_order": 0, "charge": -1.05, "hydrogen_bonds_accepted": 0}, {"atoms": "Si2–N1", "group": "NH₂", "length_ang": 1.726, "bond_order": 0.78, "charge": -1.06, "hydrogen_bonds_accepted": 0}, {"atoms": "Si2–N3", "group": "NH₂", "length_ang": 1.722, "bond_order": 0.79, "charge": -1.05, "hydrogen_bonds_accepted": 0}, {"atoms": "Si2–F4", "group": "F", "length_ang": 1.729, "bond_order": 0.47, "charge": -0.68, "hydrogen_bonds_accepted": 0}, {"atoms": "Si2–F7", "group": "F", "length_ang": 1.666, "bond_order": 0.55, "charge": -0.63, "hydrogen_bonds_accepted": 0}, {"atoms": "Si2–F8", "group": "F", "length_ang": 1.745, "bond_order": 0.45, "charge": -0.66, "hydrogen_bonds_accepted": 1}]}], "other_minima": [{"point": "intermediate 3", "what": "an adduct", "molecules": "Si₂H₉N₃F₂ + F⁻", "free_energy_at_25_C_kJ_per_mol": {"ωB97M-V": -15.1, "PBE0-D3(BJ)": -9.4, "r²SCAN-D4": -19.4, "LC-ωPBE-D3(BJ)": -10.6, "CCSD(T)": -14.9, "ωB97M-V in C-PCM": -11.9}, "energy_without_thermal_terms_by_ωB97M-V_kJ_per_mol": -71.7, "centre": "Si2", "centre's_charge": 1.86, "centre's_neighbours": [{"atoms": "Si2–N5", "group": "NH(Si), which leaves", "length_ang": 1.735, "bond_order": 0.75, "charge": -1.19, "hydrogen_bonds_accepted": 0}, {"atoms": "Si2–N1", "group": "NH₂", "length_ang": 1.713, "bond_order": 0.83, "charge": -1.04, "hydrogen_bonds_accepted": 0, "angle_from_the_leaving_atom": 128}, {"atoms": "Si2–N3", "group": "NH₃", "length_ang": 1.853, "bond_order": 0.53, "charge": -0.83, "hydrogen_bonds_accepted": 0, "angle_from_the_leaving_atom": 114}, {"atoms": "Si2–F4", "group": "F", "length_ang": 1.725, "bond_order": 0.47, "charge": -0.67, "hydrogen_bonds_accepted": 0, "angle_from_the_leaving_atom": 92}, {"atoms": "Si2–F7", "group": "F", "length_ang": 1.739, "bond_order": 0.45, "charge": -0.66, "hydrogen_bonds_accepted": 0, "angle_from_the_leaving_atom": 90}]}], "ways_into_side_wells": [{"from": "intermediate 1", "to": "intermediate 3", "point": "saddle 4", "what": "Between the two ends of its descents, H13 moves from F8 to N3.", "unstable_mode_per_cm": "486i", "that_mode_mostly_changes": ["N3–H13"], "free_energy_at_25_C_kJ_per_mol": {"ωB97M-V": 25.5, "PBE0-D3(BJ)": 37.6, "r²SCAN-D4": 27.2, "LC-ωPBE-D3(BJ)": 39.3, "CCSD(T)": 23.2, "ωB97M-V in C-PCM": 25.4}, "energy_without_thermal_terms_by_ωB97M-V_kJ_per_mol": -26.4, "centre": "Si2", "centre's_charge": 1.81, "centre's_neighbours": [{"atoms": "Si2–N5", "group": "NH(Si), which leaves", "length_ang": 1.765, "bond_order": 0.67, "charge": -1.19, "hydrogen_bonds_accepted": 1}, {"atoms": "Si2–N1", "group": "NH₂", "length_ang": 1.735, "bond_order": 0.78, "charge": -1.05, "hydrogen_bonds_accepted": 0, "angle_from_the_leaving_atom": 123}, {"atoms": "Si2–N3", "group": "NH₂", "length_ang": 1.745, "bond_order": 0.74, "charge": -1.05, "hydrogen_bonds_accepted": 1, "angle_from_the_leaving_atom": 112}, {"atoms": "Si2–F4", "group": "F", "length_ang": 1.762, "bond_order": 0.42, "charge": -0.67, "hydrogen_bonds_accepted": 0, "angle_from_the_leaving_atom": 89}, {"atoms": "Si2–F7", "group": "F", "length_ang": 1.745, "bond_order": 0.45, "charge": -0.68, "hydrogen_bonds_accepted": 0, "angle_from_the_leaving_atom": 91}], "other_changing_bonds": [{"atoms": "N3–H13", "length_ang": 2.259, "bond_order": 0.04}, {"atoms": "F8–H13", "length_ang": 0.955, "bond_order": 0.69}]}], "net_reaction": {"about": "That bond's reaction with the neutral reagent, between separate molecules in the continuum with no explicit water, each at 1 mol/L but for water, which is pure. Against eight measured equilibria, ωB97M-V's net reactions are 28 kJ/mol (109%) too favourable for the four in which HF replaces a borate's OH, and 6 (47%) off on average for the rest. Against the NBS tables (Wagman et al., J. Phys. Chem. Ref. Data 11, Suppl. 2, 1982), ωB97M-V in SMD hydrates a lone HF 14 kJ/mol (43%) too weakly, and a water 4 kJ/mol (16%) too strongly, which by itself makes the side with HF too high.", "smiles": "F + N[Si](N)(F)N[SiH3] >> N[SiH3] + N[Si](N)(F)F", "free_energy_at_25_C_kJ_per_mol": {"ωB97M-V": -77.1, "PBE0-D3(BJ)": -72.6, "r²SCAN-D4": -81.5, "LC-ωPBE-D3(BJ)": -72.2, "CCSD(T)": -76.4, "ωB97M-V in C-PCM": -78.3}, "energy_without_thermal_terms_by_ωB97M-V_kJ_per_mol": -70.9}, "other_saddles_or_held_points": {"about": "These are the structures' own B3LYP-D4 energies, with no thermal terms, above the reactants' complex. None is on the paths above.", "list": [{"between": ["the reactants' complex", "a side reaction's product"], "is_a_saddle": true, "energy_kJ_per_mol": 39.7, "changing_bonds_ang": ["N–H 1.13", "Si–F 2.64", "F–H 1.37"]}, {"between": ["the reactants' complex", "intermediate 3"], "is_a_saddle": true, "energy_kJ_per_mol": 43.3, "changing_bonds_ang": ["Si–F 2.73"]}, {"between": ["intermediate 3", "intermediate 2"], "is_a_saddle": true, "energy_kJ_per_mol": 55.8, "changing_bonds_ang": ["N–H 2.08", "N–H 2.20"]}, {"between": ["the products' complex", "intermediate 1"], "is_a_saddle": true, "energy_kJ_per_mol": 64.7, "changing_bonds_ang": ["Si–N 1.98", "Si–F 2.34"]}]}, "starts_in_the_search": 10894, "series": ["Si–NHSiH₃, with NH₂ or F on the centre, in which what changes is the number of F groups on the centre", "Si(NH₂)₂F–NHSiH₃ with each etchant"], "structures_ang": {"the separate cluster": ["N 1.978 -0.869 -0.623", "Si 0.960 0.347 0.002", "N 0.680 -0.005 1.632", "F 1.819 1.703 -0.305", "N -0.572 0.676 -0.695", "Si -2.114 -0.007 -0.296", "H 1.685 -1.843 -0.571", "H 2.507 -0.700 -1.476", "H 1.382 -0.459 2.212", "H -0.009 0.494 2.191", "H -0.570 1.290 -1.511", "H -3.070 0.368 -1.366", "H -2.635 0.493 1.004", "H -2.042 -1.488 -0.196"], "the reactants' complex": ["N 0.076 -1.035 -1.746", "Si -0.774 0.071 -0.786", "N -2.327 -0.493 -0.379", "F -1.123 1.435 -1.634", "N 0.189 0.521 0.552", "Si -0.292 0.687 2.201", "F 2.998 0.800 -0.099", "F 3.038 -1.059 -1.426", "H 1.095 -1.113 -1.694", "H -0.289 -1.347 -2.643", "H -3.083 0.148 -0.149", "H -2.454 -1.397 0.070", "H 1.190 0.686 0.366", "H -0.681 -0.607 2.827", "H 0.857 1.244 2.959", "H -1.456 1.600 2.354", "H 3.035 -0.141 -0.772"], "saddle 1": ["N 0.386 -1.942 0.201", "Si -0.019 -0.523 1.085", "N -1.660 -0.334 1.556", "F 0.675 -0.902 2.537", "N 0.809 0.942 0.718", "Si 0.911 1.904 -0.711", "F -0.709 -1.253 -2.894", "F -1.024 0.129 -1.078", "H 0.153 -1.991 -0.787", "H 1.316 -2.330 0.357", "H -2.318 -0.105 0.814", "H -2.051 -1.062 2.153", "H 1.348 1.308 1.503", "H 1.331 1.159 -1.922", "H -0.288 2.719 -1.034", "H 1.998 2.889 -0.427", "H -0.856 -0.608 -2.071"], "intermediate 1": ["N -0.278 1.382 -1.814", "Si 0.311 0.832 -0.283", "N 1.790 1.338 0.460", "F 1.146 -0.493 -1.068", "N -0.666 -0.403 0.619", "Si 0.033 -1.968 0.998", "F -2.736 -0.888 -0.675", "F -0.560 2.096 0.535", "H -0.219 0.793 -2.639", "H -1.043 2.046 -1.872", "H 1.867 2.247 0.905", "H 2.686 0.991 0.134", "H -1.847 -0.669 -0.151", "H -0.061 -2.884 -0.161", "H 1.441 -1.896 1.459", "H -0.776 -2.546 2.105", "H -1.087 0.023 1.450"], "saddle 2": ["N -2.341 0.294 0.528", "Si -0.868 -0.263 -0.195", "N -0.635 -0.735 -1.844", "F -1.272 -1.902 0.245", "N 0.570 -0.234 0.853", "Si 2.186 -0.347 0.273", "F -0.502 1.423 -0.661", "F 0.578 2.660 1.424", "H -2.694 1.229 0.349", "H -3.082 -0.358 0.767", "H -0.578 -1.710 -2.118", "H -0.249 -0.106 -2.540", "H 0.341 1.900 0.895", "H 3.136 -0.150 1.402", "H 2.437 0.702 -0.747", "H 2.542 -1.654 -0.358", "H 0.431 -0.749 1.725"], "intermediate 2": ["N -0.158 1.623 -1.841", "Si 0.435 0.557 -0.633", "N 2.003 0.362 0.050", "F 0.017 1.680 0.609", "N -0.818 -0.623 0.086", "Si -0.310 -1.507 1.558", "F 0.791 -0.642 -1.834", "F -3.041 0.425 0.602", "H -0.485 2.561 -1.636", "H -0.093 1.424 -2.833", "H 2.359 0.978 0.774", "H 2.733 -0.171 -0.411", "H -1.051 -1.313 -0.638", "H 0.803 -2.421 1.227", "H 0.081 -0.528 2.589", "H -1.477 -2.295 2.019", "H -1.789 -0.109 0.313"], "saddle 3": ["N -0.290 1.636 1.115", "Si 0.091 1.551 -0.519", "N -1.011 1.091 -1.724", "F 1.547 0.898 -0.831", "N -0.321 -1.250 0.075", "Si 1.197 -2.073 0.038", "F 0.404 3.107 -0.906", "F -1.222 -0.531 2.585", "H 0.080 2.406 1.668", "H -0.625 0.844 1.692", "H -1.635 1.807 -2.092", "H -1.468 0.186 -1.687", "H -0.713 -1.075 1.024", "H 1.140 -3.505 0.463", "H 2.132 -1.385 0.961", "H 1.744 -2.062 -1.342", "H -1.049 -1.646 -0.521"], "the products' complex": ["N 1.667 1.077 0.845", "Si 0.116 1.792 0.589", "N -1.110 1.385 -0.550", "F 0.799 2.931 -0.517", "N -0.333 -2.065 0.598", "Si -0.128 -2.141 -1.110", "F -0.252 3.046 1.623", "F -0.588 0.688 1.743", "H 1.760 0.176 1.303", "H -0.462 -1.154 1.046", "H -1.078 1.695 -1.516", "H -1.774 0.634 -0.398", "H -0.929 -2.763 1.041", "H 1.036 -1.313 -1.508", "H -1.290 -1.692 -1.932", "H 0.130 -3.561 -1.465", "H 2.436 1.265 0.210"], "intermediate 3": ["N 0.415 1.777 1.153", "Si 0.378 0.334 0.232", "N 0.726 0.453 -1.584", "F 2.069 0.093 0.477", "N 0.003 -1.270 0.776", "Si -1.542 -2.028 0.814", "F -1.298 0.598 -0.148", "F 1.251 2.798 -2.365", "H 1.250 2.117 1.618", "H 0.953 1.489 -1.907", "H 1.530 -0.119 -1.856", "H -0.071 0.141 -2.147", "H 0.787 -1.829 1.106", "H -1.348 -3.398 1.363", "H -2.531 -1.337 1.684", "H -2.169 -2.174 -0.527", "H -0.403 2.355 1.311"], "saddle 4": ["N 1.072 -0.930 1.985", "Si 0.077 -0.691 0.584", "N -1.537 -1.323 0.393", "F -0.584 0.771 1.309", "N 0.584 0.280 -0.800", "Si 0.624 1.998 -0.868", "F 0.741 -2.131 -0.147", "F -1.864 -0.158 -2.373", "H 1.853 -1.579 1.963", "H 1.218 -0.181 2.655", "H -1.675 -2.319 0.245", "H -2.302 -0.922 0.929", "H -1.326 -0.264 -1.591", "H 1.390 2.646 0.234", "H 1.298 2.382 -2.141", "H -0.725 2.623 -0.885", "H 1.156 -0.201 -1.493"]}, "run_times": ["search by a learned potential (OrbMol-v2) plus a model of solvation, 3 runs (3 to 17 atoms): 32 to 1,166 s each on 16 vCPUs (AMD EPYC, Intel Xeon).", "convergence of saddles, with the descents to their ends, by B3LYP-D4 in C-PCM water, in PySCF, 7 runs (17 atoms): 221 to 622 s each on 8 vCPUs (AMD EPYC, Intel Xeon).", "relaxation of the lowest candidates by B3LYP-D4 in C-PCM water, in PySCF, 6 runs (17 atoms): 24 to 374 s each on 8 vCPUs (AMD EPYC, Intel Xeon).", "vibrations by B3LYP-D4 in C-PCM water, in PySCF, 10 runs (14 to 17 atoms): 147 to 242 s each on 16 vCPUs (AMD EPYC, Intel Xeon).", "def2-TZVPD single points in PySCF, in four functionals in SMD water, and in ωB97M-V also in C-PCM and a vacuum, 17 runs (2 to 17 atoms): 11 to 331 s each on 4 vCPUs (AMD EPYC, Intel Xeon).", "relaxation of the lowest candidates by B3LYP-D4 in C-PCM water, in PySCF, 6 runs (2 to 14 atoms): 12 to 169 s each on 4 vCPUs (AMD EPYC, Intel Xeon).", "search by a learned potential (OrbMol-v2) plus a model of solvation, 4 runs (2 to 9 atoms): 11 to 204 s each on 4 vCPUs (AMD EPYC).", "vibrations by B3LYP-D4 in C-PCM water, in PySCF, 4 runs (2 to 9 atoms): 6 to 103 s each on 4 vCPUs (AMD EPYC)."]}